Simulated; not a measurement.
{"material": "amorphous SiO₂/largely crystalline HfO₂ with an oxide layer of 50% La and 50% Tm", "family": "dipole layers between amorphous silica and largely crystalline hafnia", "design": {"dopant": "La", "codopant": "Tm", "share": 50}, "added_cations_1e14_per_cm2": {"La": 3.63, "Tm": 3.63}, "method": "Learned potentials made this structure. NEP89 quenched the two films, and PET-MAD relaxed them, and then, with every mass set to 25 u, melted the middle of the stack at 5000 K, held it at 3200 K for 4.5 ps, cooled it to 1400 K in 9 ps and then to 100 K, and relaxed it. r²SCAN in our DFT code at 500 eV (PAW, Γ point, dipole correction) then relaxed it for up to 12 steps, towards 0.12 eV/Å. Atoms tagged 0 stayed where the potentials put them, and those tagged 2 moved as one body. The undoped stacks' and crystalline oxides' values were calculated beforehand in our DFT code, with the same PAW files. A threshold shift is the vacuum step of a blank, which is the same stack with a layer of HfO₂, less this stack's. The learned potential is poor for open 4f shells, so it melted Lu in place of Tm, and only the DFT relaxation tells the two apart. There Tm is trivalent, with its 4f electrons held in the core, so their levels are left out of the gap.", "check_against_measurements": "This method missed its check: for six elements, differences between mean shifts were 0.32 V off, where 0.25 was allowed and predicting no change gives 0.44. That supports a large change's direction, and not its size. The other quantities are unchecked. No measured shift was compared for Tm.", "limits": "There is no silicon channel, gate metal or fixed charge, and the layer was put at the interface by hand. The potentials have no explicit long-range electrostatics. PET-MAD's energies favour large dipoles more than r²SCAN's do, so it probably exaggerates differences between layers. The slab's free faces can set its gap. The melt's height is fixed by an assumed volume for each oxide, which the added thickness mostly repeats.", "note": "This is one small glass. Its step scatters from glass to glass by 0.6 to 1.2 V, depending on the layer, so only the mean of many is a prediction. A state's shares are as our DFT code divides it among the atoms, and another division would give other shares.", "caution": "Some of these results are doubtful; see the notes after them.", "zero_of_the_shifts": "The blank only adds HfO₂ to HfO₂, which should shift nothing, yet its vacuum step lies 0.26 ± 0.05 V from that of the stack with no layer, for an unknown cause. So the zero of these shifts is unsure by about that much, and those from the blank were mostly more negative than the measured ones.", "threshold_shift_of_all_cells_V": {"mean": -0.441, "standard_error": 0.075, "cells": 128, "mean_from_the_stack_with_no_layer": -0.177}, "r2SCAN": {"vacuum_step_hafnia_less_silica_eV": -1.009, "slab_gap_eV": 4.098, "highest_filled_state_shares": {"O": 0.95, "Si": 0.01, "Hf": 0.02, "La": 0.01, "Tm": 0.01}, "lowest_empty_state_shares": {"O": 0.39, "Si": 0.0, "Hf": 0.6, "La": 0.0, "Tm": 0.0}, "threshold_shift_V": 0.275, "largest_force_left_eV_per_angstrom": 0.073, "dopants": {"La": {"effective_coordination_number": 5.11, "oxygen_bond_angstrom": 2.409, "share_of_its_oxygens_on_Si": 0.67, "share_of_its_oxygens_on_Hf": 0.43}, "Tm": {"effective_coordination_number": 4.88, "oxygen_bond_angstrom": 2.189, "share_of_its_oxygens_on_Si": 0.61, "share_of_its_oxygens_on_Hf": 0.44}}, "Si_O_Si_bridges": 37, "oxygens_on_one_Si": 22, "O_O_bonds": 0}, "structure_from_the_learned_potentials": {"cell_angstrom": [10.5, 10.5, 29.0], "elements": "O O Si O O O O O O O Si O O O Si Si O O Si Si O O Si Si O O Si O Si Si O Si Si Si Si Si O Si Si O Si O Si O O O O O Si O O O O O O Si O O O O O O O Si O O Si O O O O O O Hf Hf Hf O O O Hf O O O O O Hf O O O Hf Hf Hf O O O Hf O O O O O Hf O O O O O O O Hf O O O O Hf O Hf O O Hf Hf O O O Hf O O O O O Hf O Hf Hf Hf Hf O Hf O O O Hf O Hf O O O La O La Tm Tm O Tm La O La O O O O O Tm O", "tags": "10100010110100101111011010000011100011111111101011110000100000100001011122112221211122111112122221211212212122121111121221112222222111121112222111111111111111111111", "positions_angstrom": [[8.937, 8.905, 9.896], [10.096, 2.97, 5.93], [10.392, 9.484, 10.566], [10.276, 7.886, 8.053], [8.275, 9.634, 7.409], [0.673, 5.413, 7.171], [8.405, 5.236, 10.132], [6.567, 9.819, 5.264], [1.115, 6.272, 9.608], [3.451, 9.855, 17.232], [7.968, 6.648, 6.278], [0.204, 7.045, 16.282], [10.433, 0.871, 7.474], [6.603, 4.826, 8.27], [4.257, 5.898, 16.26], [10.237, 1.318, 5.919], [4.315, 4.862, 12.835], [9.481, 2.428, 12.894], [9.051, 1.569, 11.614], [1.513, 5.028, 10.586], [8.426, 7.992, 5.423], [3.642, 2.137, 11.162], [7.134, 3.685, 17.657], [3.906, 7.888, 7.828], [1.65, 5.556, 12.098], [9.047, 0.356, 5.295], [1.273, 0.52, 8.305], [5.052, 3.951, 6.449], [8.095, 9.594, 5.796], [8.754, 8.41, 8.361], [4.856, 6.607, 14.921], [5.313, 8.1, 10.558], [3.198, 2.596, 9.696], [2.573, 0.771, 5.765], [4.541, 2.48, 6.9], [5.128, 10.182, 5.93], [0.281, 8.388, 11.656], [4.18, 10.127, 15.707], [6.914, 9.858, 12.142], [7.849, 8.592, 12.632], [6.767, 5.386, 9.801], [4.703, 7.716, 12.006], [5.934, 4.758, 12.593], [2.668, 4.163, 9.854], [3.208, 9.245, 14.726], [2.347, 10.496, 7.201], [6.171, 3.28, 13.301], [4.578, 6.407, 7.68], [9.315, 3.872, 9.878], [0.138, 4.124, 10.754], [6.375, 6.937, 10.059], [8.602, 2.541, 10.402], [7.896, 7.128, 7.848], [5.435, 1.147, 6.612], [3.135, 2.264, 6.104], [9.962, 4.317, 6.892], [6.179, 9.475, 10.737], [4.354, 2.448, 8.506], [2.32, 7.533, 7.59], [6.473, 6.124, 5.921], [8.878, 5.3, 6.168], [1.109, 0.936, 5.084], [4.206, 8.321, 9.376], [0.96, 6.769, 8.065], [9.624, 3.639, 8.338], [4.681, 8.892, 6.815], [5.628, 5.337, 7.072], [1.889, 1.786, 9.102], [3.78, 10.468, 5.006], [7.706, 0.787, 12.08], [10.113, 0.456, 11.193], [0.961, 9.841, 9.384], [5.743, 5.674, 21.984], [6.998, 2.172, 23.565], [8.751, 2.083, 19.878], [5.191, 2.119, 19.534], [8.466, 5.676, 22.17], [5.744, 2.172, 21.983], [5.706, 0.423, 23.94], [8.961, 6.028, 16.031], [5.704, 7.428, 23.94], [1.782, 10.365, 19.81], [3.16, 2.236, 18.526], [5.85, 2.682, 17.696], [0.451, 3.924, 23.932], [9.582, 7.424, 22.458], [9.686, 5.522, 14.207], [9.518, 2.747, 15.471], [8.422, 2.669, 17.968], [2.803, 2.724, 16.313], [10.034, 1.514, 16.977], [7.0, 9.17, 23.565], [2.748, 6.597, 16.293], [3.218, 2.175, 22.179], [5.747, 9.169, 21.982], [9.581, 3.924, 22.457], [0.452, 0.423, 23.932], [8.363, 9.124, 18.967], [8.468, 9.173, 22.171], [4.592, 3.864, 20.326], [9.691, 7.392, 20.35], [4.33, 7.427, 22.47], [10.366, 10.067, 17.746], [8.148, 7.422, 23.988], [2.893, 3.924, 23.992], [4.243, 7.614, 20.252], [5.705, 3.926, 23.94], [1.301, 4.112, 16.71], [8.146, 3.924, 23.984], [1.743, 9.173, 23.565], [7.83, 7.637, 15.768], [0.451, 7.424, 23.932], [5.621, 9.327, 18.642], [1.336, 1.235, 16.228], [4.817, 5.782, 19.466], [6.877, 6.993, 19.939], [1.86, 1.782, 19.938], [0.494, 5.668, 21.976], [2.298, 3.042, 14.286], [1.744, 5.672, 23.564], [7.0, 5.674, 23.565], [1.648, 8.136, 18.636], [4.197, 0.473, 20.293], [5.963, 10.09, 13.404], [9.581, 0.425, 22.459], [3.216, 9.176, 22.179], [2.892, 0.425, 23.994], [3.217, 5.676, 22.178], [0.491, 2.172, 21.977], [8.147, 0.423, 23.987], [4.332, 0.425, 22.471], [9.651, 0.387, 20.432], [10.477, 9.16, 19.548], [3.49, 9.24, 19.172], [6.788, 8.944, 20.111], [4.333, 3.926, 22.468], [9.581, 5.696, 18.066], [1.394, 5.866, 17.655], [9.214, 3.967, 20.414], [0.493, 9.169, 21.977], [8.464, 2.173, 22.171], [1.745, 2.174, 23.564], [2.89, 7.424, 23.993], [8.545, 5.789, 19.765], [5.136, 6.273, 17.573], [2.899, 5.498, 18.895], [4.067, 4.299, 16.095], [9.188, 6.753, 12.187], [5.658, 9.459, 15.836], [7.574, 1.872, 14.521], [0.275, 3.644, 14.12], [7.388, 9.346, 17.052], [6.939, 5.953, 13.031], [4.013, 2.701, 13.132], [1.362, 9.064, 16.286], [6.977, 1.188, 19.833], [3.081, 6.897, 13.355], [7.506, 4.523, 16.336], [6.931, 4.633, 18.986], [8.42, 0.438, 16.152], [0.251, 2.155, 18.906], [6.076, 4.5, 10.947], [6.282, 7.988, 14.185], [4.163, 1.254, 15.396]]}, "structure_after_r2SCAN": {"cell_angstrom": [10.5, 10.5, 29.0], "elements": "O O Si O O O O O O O Si O O O Si Si O O Si Si O O Si Si O O Si O Si Si O Si Si Si Si Si O Si Si O Si O Si O O O O O Si O O O O O O Si O O O O O O O Si O O Si O O O O O O Hf Hf Hf O O O Hf O O O O O Hf O O O Hf Hf Hf O O O Hf O O O O O Hf O O O O O O O Hf O O O O Hf O Hf O O Hf Hf O O O Hf O O O O O Hf O Hf Hf Hf Hf O Hf O O O Hf O Hf O O O La O La Tm Tm O Tm La O La O O O O O Tm O", "tags": "10100010110100101111011010000011100011111111101011110000100000100001011122112221211122111112122221211212212122121111121221112222222111121112222111111111111111111111", "positions_angstrom": [[8.939, 8.877, 9.904], [10.096, 2.97, 5.93], [10.389, 9.49, 10.57], [10.276, 7.886, 8.053], [8.275, 9.634, 7.409], [0.673, 5.413, 7.171], [8.334, 5.197, 10.15], [6.567, 9.819, 5.264], [1.073, 6.235, 9.611], [3.185, 9.802, 16.973], [7.968, 6.648, 6.278], [-0.067, 6.993, 16.031], [10.433, 0.871, 7.474], [6.603, 4.826, 8.27], [4.022, 5.824, 16.026], [10.237, 1.318, 5.919], [4.09, 4.863, 12.68], [9.359, 2.478, 12.75], [8.955, 1.561, 11.512], [1.408, 4.957, 10.58], [8.426, 7.992, 5.423], [3.611, 2.035, 11.1], [6.85, 3.579, 17.394], [3.906, 7.888, 7.828], [1.408, 5.461, 12.116], [9.047, 0.356, 5.295], [1.273, 0.52, 8.305], [5.052, 3.951, 6.449], [8.095, 9.594, 5.796], [8.754, 8.41, 8.361], [4.642, 6.586, 14.735], [5.288, 8.126, 10.514], [3.177, 2.584, 9.674], [2.573, 0.771, 5.765], [4.541, 2.48, 6.9], [5.128, 10.182, 5.93], [0.269, 8.415, 11.688], [3.948, 10.085, 15.477], [6.756, 9.941, 12.042], [7.671, 8.672, 12.561], [6.708, 5.402, 9.786], [4.672, 7.767, 11.959], [5.703, 4.8, 12.474], [2.627, 4.139, 9.898], [3.006, 9.19, 14.477], [2.347, 10.496, 7.201], [5.984, 3.335, 13.169], [4.578, 6.407, 7.68], [9.229, 3.833, 9.852], [0.074, 4.002, 10.7], [6.378, 6.973, 10.034], [8.484, 2.488, 10.273], [7.896, 7.128, 7.848], [5.435, 1.147, 6.612], [3.135, 2.264, 6.104], [9.962, 4.317, 6.892], [6.123, 9.522, 10.599], [4.354, 2.448, 8.506], [2.32, 7.533, 7.59], [6.473, 6.124, 5.921], [8.878, 5.3, 6.168], [1.109, 0.936, 5.084], [4.151, 8.315, 9.368], [0.96, 6.769, 8.065], [9.624, 3.639, 8.338], [4.681, 8.892, 6.815], [5.628, 5.337, 7.072], [1.863, 1.811, 9.06], [3.78, 10.468, 5.006], [7.608, 0.815, 11.986], [10.058, 0.464, 11.159], [0.961, 9.844, 9.391], [5.44, 5.568, 21.705], [6.695, 2.066, 23.287], [8.488, 1.982, 19.599], [4.913, 2.015, 19.262], [8.163, 5.571, 21.892], [5.441, 2.067, 21.705], [5.403, 0.318, 23.662], [8.672, 5.981, 15.803], [5.401, 7.323, 23.661], [1.496, 10.258, 19.528], [2.884, 2.142, 18.272], [5.575, 2.565, 17.422], [0.148, 3.819, 23.653], [9.279, 7.319, 22.18], [9.411, 5.539, 13.985], [9.413, 2.833, 15.295], [8.148, 2.576, 17.698], [2.57, 2.675, 16.117], [9.832, 1.492, 16.714], [6.697, 9.065, 23.287], [2.498, 6.502, 16.031], [2.915, 2.07, 21.901], [5.443, 9.064, 21.703], [9.277, 3.819, 22.179], [0.149, 0.318, 23.654], [8.073, 9.007, 18.733], [8.165, 9.068, 21.893], [4.299, 3.753, 20.06], [9.405, 7.285, 20.077], [4.027, 7.322, 22.191], [10.05, 9.973, 17.463], [7.844, 7.317, 23.71], [2.589, 3.819, 23.713], [3.97, 7.529, 19.994], [5.401, 3.821, 23.662], [1.093, 4.065, 16.459], [7.842, 3.819, 23.705], [1.44, 9.068, 23.287], [7.587, 7.612, 15.572], [0.147, 7.319, 23.654], [5.34, 9.268, 18.397], [1.129, 1.143, 16.002], [4.541, 5.68, 19.227], [6.585, 6.865, 19.675], [1.601, 1.668, 19.692], [0.191, 5.563, 21.697], [2.11, 2.969, 14.105], [1.441, 5.567, 23.285], [6.696, 5.569, 23.286], [1.373, 8.046, 18.334], [3.884, 0.388, 20.025], [5.724, 10.198, 13.216], [9.278, 0.32, 22.181], [2.913, 9.071, 21.901], [2.588, 0.32, 23.716], [2.913, 5.57, 21.899], [0.188, 2.067, 21.699], [7.844, 0.318, 23.708], [4.029, 0.32, 22.192], [9.371, 0.279, 20.154], [10.186, 9.06, 19.257], [3.22, 9.146, 18.891], [6.486, 8.806, 19.85], [4.029, 3.821, 22.19], [9.296, 5.608, 17.8], [1.135, 5.829, 17.403], [8.943, 3.867, 20.14], [0.19, 9.064, 21.699], [8.161, 2.068, 21.893], [1.442, 2.068, 23.285], [2.587, 7.319, 23.714], [8.263, 5.68, 19.496], [4.868, 6.203, 17.358], [2.626, 5.439, 18.647], [3.881, 4.221, 15.853], [8.992, 6.844, 12.09], [5.428, 9.44, 15.632], [7.455, 2.041, 14.359], [0.173, 3.745, 13.888], [7.198, 9.376, 16.803], [6.722, 5.99, 12.895], [3.897, 2.584, 13.086], [1.089, 9.023, 16.011], [6.705, 1.111, 19.553], [2.881, 6.926, 13.174], [7.224, 4.41, 16.065], [6.648, 4.508, 18.729], [8.239, 0.454, 15.845], [-0.006, 2.06, 18.657], [5.898, 4.526, 10.838], [6.028, 8.007, 13.986], [3.932, 1.205, 15.159]]}, "notes_on_the_results": {"known_limit": "Where our DFT code holds a lanthanide's 4f shell in the core, it uses pslibrary's PAW files with an added f projector. That projector was set by agreement with VASP, so a repeat in VASP isn't wholly independent. "}, "run_times": ["melt and quench of 2 cells with the learned potential PET-MAD, 64 runs (164 atoms): 2,121 to 5,505 s each on 4 vCPUs (AMD EPYC, Intel Xeon).", "r²SCAN relaxation in our DFT code, 128 runs (164 atoms): 119 to 1,366 s each on 16 vCPUs (AMD EPYC, Intel Xeon).", "HSE06 single point in our DFT code, 4 runs (164 atoms): 464 to 1,400 s each on 16 vCPUs (AMD EPYC, Intel Xeon)."]}